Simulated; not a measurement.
{"formula": "NbVCu", "space_group": "P2_1/m", "property": "electric field gradients and quadrupole couplings", "method": {"name": "r²SCAN", "program": "dft", "known_error": "In our tests on 74 crystals, none a known magnet or with a U, 83 quadrupole couplings lay typically 10% from the measured ones, but small ones can be far off, and in four salts with nearly degenerate d orbitals Fe's Mössbauer splittings were mostly 1.6 to 3 times too large."}, "notes": ["The gradients are for atoms at rest. Vzz is the tensor's principal value of largest size. A coupling is the size of eQVzz/h, for the isotope's tabulated quadrupole moment Q (Stone, IAEA, INDC(NDS)-0833, 2021).", "The gradients are those of the magnetic state, whose order, uneven filling of the orbitals or slight distortion can give a site a gradient or an asymmetry that the structure's symmetry forbids. Where it makes a site's atoms differ, the largest is given. An NQR line leaves out the hyperfine field of that order, which would split it."], "caution": "Some of these results are doubtful; see the notes after them.", "values": {"sites": {"Nb": {"Vzz_1e21_V_per_m2": 7.79, "asymmetry": 0.62, "isotope": "93Nb", "quadrupole_coupling_size_MHz": 60.3, "highest_NQR_line_MHz": 9.73}, "V": {"Vzz_1e21_V_per_m2": 2.35, "asymmetry": 0.24, "isotope": "51V", "quadrupole_coupling_size_MHz": 2.95, "highest_NQR_line_MHz": 0.628}, "Cu": {"Vzz_1e21_V_per_m2": 0.35, "asymmetry": 0.72, "Vzz_axis": "towards a neighbouring Cu", "isotope": "63Cu", "quadrupole_coupling_size_MHz": 1.87, "highest_NQR_line_MHz": 1.01}}}, "structure": {"cell": {"a": 2.611, "b": 4.366, "c": 7.581, "beta": 92.72}, "sites": [["Nb", "2e", 0.0063, 0.25, 0.2302], ["V", "2e", 0.6632, 0.25, 0.57], ["Cu", "2e", 0.4556, 0.25, 0.9078]], "relaxed_in": "r²SCAN", "starting_structure": "a calculated one from the Alexandria database"}, "ground_state": {"method": "r²SCAN", "program": "dft", "energy_above_hull_meV_per_atom": 75, "magnetic_order": "antiferromagnetic"}, "notes_on_the_results": {"notes": ["By Löwdin's projections, Cu's d orbitals hold 9.65 electrons, and dxy + dx²−y² − (dxz + dyz)/2 − dz² is −0.04, with z along the axis of Vzz. These counts move charge from anions to cations, so they compare only between sites with like neighbours, and to about 0.03 electron. A positive imbalance makes Vzz more positive, but uneven p orbitals, which aren't counted, often outweigh it.", "At Nb and V, a coarser mesh of k-points may change the gradient by up to a quarter, or by 0.04 × 10²¹ V/m² where it is small.", "The remaining notes are on the crystal's structure and ground state.", "DFT often gives a metal weak moments that the real one lacks, so this one's may not be real.", "In its magnetic order, a distortion strains the crystal by up to 0.4% and shifts atoms by up to 0.01 Å, which is averaged out in the structure that is given."]}, "run_times": {"this_property": ["r²SCAN single point with electric field gradients, 2 runs (12 atoms, spin-polarised): 52 s (540 k-points) and 84 s (1,092 k-points) on 16 vCPUs (AMD EPYC).", "r²SCAN single point (12 atoms, 540 k-points, spin-polarised): 1.7 min on 16 vCPUs (Intel Xeon).", "Together these used 63 vCPU-minutes."]}}